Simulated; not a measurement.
{"formula": "Zr4In3Al", "space_group": "P4/mmm", "property": "relaxed structure and formation energy", "method": {"name": "r²SCAN", "program": "dft", "known_error": "On alloys and other crystals with few anions or none in our tests, it missed measured formation enthalpies by 0.05 eV per atom and volumes by 1.5% on average. Its competing phases and elements may have used any of our builds. Put on one zero, their energies agreed within 0.13 meV per atom in nine of ten, but about one magnetic run in fifty ended in another state."}, "notes": ["A learned potential took the relaxation's first steps, and DFT finished it. No distortion of lower symmetry was looked for, except any that an order of spins or orbitals brings, so the crystal may be unstable against one.", "The hull is built from a list of measured and predicted phases of these elements, in the same method. Most of those were relaxed by a learned potential and then loosely by DFT, which in a few left the potential's cell as it was.", "In our tests the cohesive energies of 22 transition metals missed by 0.4 eV per atom on average, and a compound carries its elements' errors in proportion.", "The states at the Fermi level are averaged over about 0.1 eV.", "A label such as Zr1 counts that element's sites, in the structure's order.", "The formation energy is relative to ω-Zr (lower in r²SCAN than its usual form), tetragonal In and fcc Al.", "Our list of phases has no other structure of this formula, so none was compared."], "values": {"formation_energy_eV_per_atom": -0.448, "energy_above_hull_meV_per_atom": 13, "cohesive_energy_eV_per_atom": 4.64, "band_gap_eV": 0.0, "states_at_fermi_level_per_eV_per_atom": 0.59, "unenhanced_sommerfeld_coefficient_mJ_per_K2_per_mol_of_atoms": 1.4, "density_g_per_cm3": 7.19, "volume_Å3_per_atom": 21.26, "magnetic_order": "none", "dimensions_of_bonding": 3, "is_polar": false, "nearest_neighbours_Å": {"Zr–Al": 2.97, "In–In": 3.11, "Zr–Zr": 3.11}, "neighbours": {"Zr1": "4 Zr at 3.11 Å and 8 In (4 at 3.13 and 4 at 3.17 Å) [cuboctahedron]", "Zr2": "4 Al at 2.97 Å, 4 Zr at 3.11 Å and 4 In at 3.19 Å [cuboctahedron]", "In1": "4 In at 3.11 Å and 8 Zr at 3.13 Å [cuboctahedron]", "In2": "4 In at 3.11 Å and 8 Zr (4 at 3.17 and 4 at 3.19 Å) [cuboctahedron]", "Al": "8 Zr at 2.97 Å and 4 Al at 3.11 Å [cuboctahedron]"}, "lowest_mixture_of_other_formulas": [{"formula": "ZrIn", "space_group": "P4/mmm", "share_of_atoms": 0.75, "formation_energy_eV_per_atom": -0.434, "structure_is_from": "the Materials Project"}, {"formula": "Zr6Al7", "space_group": "R-3m", "share_of_atoms": 0.163, "formation_energy_eV_per_atom": -0.558, "structure_is_by_analogy": true}, {"formula": "Zr4Al3", "space_group": "P6/mmm", "share_of_atoms": 0.087, "formation_energy_eV_per_atom": -0.512, "structure_is_from": "the Materials Project"}], "energy_above_that_mixture_meV_per_atom": 13}, "structure": {"cell": {"a": 3.106, "c": 17.624}, "sites": [["Zr", "2g", 0, 0, 0.1264], ["Zr", "2g", 0, 0, 0.3867], ["In", "1c", 0.5, 0.5, 0], ["In", "2h", 0.5, 0.5, 0.2556], ["Al", "1d", 0.5, 0.5, 0.5]], "relaxed_in": "r²SCAN", "before_relaxation": {"source": "a calculated one from the Alexandria database", "space_group": "P4/mmm", "cell": {"a": 3.113, "c": 17.716}, "sites": [["Zr", "2g", 0, 0, 0.126], ["Zr", "2g", 0, 0, 0.3877], ["In", "1c", 0.5, 0.5, 0], ["In", "2h", 0.5, 0.5, 0.2561], ["Al", "1d", 0.5, 0.5, 0.5]]}}, "notes_on_the_results": {"notes": ["The relaxed crystal is itself among the listed phases, one from Alexandria.", "No lower state came from starting with parallel or opposed spins."]}, "run_times": {"relaxation_and_ground_state": ["The learned potential PET-MAD, first guess at the structure, which DFT may not use (8 atoms): 14 s on 4 vCPUs (AMD EPYC).", "r²SCAN single point, 11 runs: from 7 s (8 atoms, 196 k-points, light settings) to 27 s (8 atoms, 196 k-points, spin-polarised, light settings) on 4 vCPUs (AMD EPYC), summing to 2.9 min.", "r²SCAN relaxation (8 atoms, 288 k-points, 6 steps): 22 s on 4 vCPUs (AMD EPYC).", "r²SCAN relaxation (8 atoms, 484 k-points, 6 steps): 9 s on 16 vCPUs (AMD EPYC).", "r²SCAN single point with band energies (8 atoms, 324 k-points, bands at 162 k-points): 9 s on 16 vCPUs (AMD EPYC).", "Together these used 19 vCPU-minutes."]}}